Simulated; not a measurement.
{"formula": "Ca3Ag2InAl6", "space_group": "R-3m", "property": "Bader charges", "method": {"name": "r²SCAN, with Bader's analysis of the density", "program": "our DFT code", "known_error": "In our tests on over 100 crystals, our DFT code's and VASP's mean charges of an element differed by 0.01 e in the median, and by about 0.3 e at most, in perchlorates, where our DFT code's match a calculation with all the electrons."}, "notes": ["Sites are numbered by element in the order of the structure's list, and are given only where an element's atoms differ by 0.05 e or more.", "A Bader charge is not an oxidation state: in a salt it's usually smaller, and in an alloy it also counts how the atoms share the space.", "Our own script averages the atoms' charges, and gives any maximum of the density on a bond between two like atoms of a non-metal or metalloid to those atoms.", "Electrons between the atoms, as in an electride, count as an atom's unless the density has a maximum there."], "structure": {"cell": {"a": 5.637, "c": 27.24}, "sites": [["Ca", "3a", 0, 0, 0], ["Ca", "6c", 0, 0, 0.1422], ["Ag", "6c", 0, 0, 0.3363], ["In", "3b", 0, 0, 0.5], ["Al", "18h", 0.1618, 0.8382, 0.2536]], "relaxed_in": "r²SCAN", "starting_structure": "a calculated one, made by putting other elements into a structure from the Materials Project or the Crystallography Open Database and relaxing it with the learned potential PET-OMat"}, "values": {"mean_charges_e": {"Ca": 1.32, "Ag": -1.45, "In": -1.13, "Al": 0.01}, "charges_of_unlike_sites_e": {"Ca1": 1.4, "Ca2": 1.29}, "mean_basin_volumes_Å3": {"Ca": 14.8, "Ag": 26.1, "In": 30.5, "Al": 20.5}}, "ground_state": {"method": "r²SCAN", "program": "our DFT code", "energy_above_hull_meV_per_atom": 30, "magnetic_order": "none"}, "run_times": {"this_property": ["Our DFT code, r²SCAN single point with Bader charges (12 atoms, 392 k-points): 41 s on 4 vCPUs (AMD EPYC)."]}}